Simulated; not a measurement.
{"formula": "CsVO3", "space_group": "Pbcm", "property": "Seebeck coefficient against doping and temperature", "of": {"carriers": "holes"}, "method": {"name": "Boltzmann equation at a constant relaxation time, on HSE06's bands with spin–orbit coupling", "program": "The DFT code and BoltzTraP2 26.3.1", "known_error": "In our only tests with gaps over 1 eV in r²SCAN, on three oxides and TiCoSb, whose gaps reach 2.2 eV, it fell short of all 14 measured coefficients, typically by a third. Our tests had bands that were fitted to HSE06's levels at fewer k-points. Our checks add no k-points between the lines that a note describes, so a value can occasionally be off by several times what they show, above all where many bands cross near an edge, as in a supercell."}, "notes": ["Each mass is that of one parabolic band with as many holes and the same conductivity or Seebeck coefficient.", "The values without an axis are for grains of all orientations side by side.", "While one sign of carrier conducts, the coefficient depends on how the relaxation time changes with energy, and not on its length. The second set of values has scattering in proportion to the density of states, which in doped crystals missed measurements by more, nearly always falling short, and sometimes had the wrong sign.", "Doping only moves the Fermi level in the static crystal's bands, which is crude at 10²¹ per cm³. Phonon drag and polarons are left out, and whether the crystal can be so doped or so heated isn't calculated.", "The remaining notes are on the crystal's structure and ground state.", "In a chromate or an alkali metal's vanadate, the gap in r²SCAN can be too wide, as four were by 15 to 23% in our tests."], "caution": "Some of these results are doubtful; see the notes after them.", "values": {"net_doping_per_cm3": [1e+18, 1e+19, 1e+20, 1e+21], "seebeck_coefficient_microvolt_per_K": {"300 K": [810, 612, 414, 218], "600 K": [861, 662, 464, 265], "900 K": [886, 687, 489, 289]}, "seebeck_coefficient_with_scattering_by_density_of_states_microvolt_per_K": {"300 K": [787, 589, 391, 199], "600 K": [869, 670, 472, 277], "900 K": [922, 723, 525, 329]}, "seebeck_coefficient_by_axis_microvolt_per_K": {"a": {"300 K": [801, 602, 404, 206], "600 K": [844, 645, 446, 247], "900 K": [858, 659, 461, 260]}, "b": {"300 K": [884, 686, 488, 291], "600 K": [null, null, null, null], "900 K": [null, null, null, null]}, "c": {"300 K": [810, 612, 414, 219], "600 K": [877, 679, 480, 283], "900 K": [927, 729, 530, 334]}}, "conductivity_over_relaxation_time_1e18_per_ohm_m_s": {"300 K": [0.0032, 0.032, 0.32, 3.1], "600 K": [0.0025, 0.025, 0.25, 2.4], "900 K": [0.0021, 0.021, 0.21, 2.1]}, "conductivity_over_relaxation_time_by_axis_1e18_per_ohm_m_s": {"a": {"300 K": [0.0065, 0.065, 0.64, 6.1], "600 K": [0.0046, 0.046, 0.46, 4.4], "900 K": [0.0035, 0.035, 0.35, 3.3]}, "b": {"300 K": [0.00087, 0.0087, 0.088, 0.94], "600 K": [null, null, null, null], "900 K": [null, null, null, null]}, "c": {"300 K": [0.0022, 0.022, 0.22, 2.1], "600 K": [0.0018, 0.018, 0.18, 1.8], "900 K": [0.0018, 0.018, 0.17, 1.7]}}, "fermi_level_below_the_valence_band_top_eV": {"300 K": [-0.19, -0.13, -0.07, 0.0], "600 K": [-0.42, -0.3, -0.18, -0.06], "900 K": [-0.67, -0.49, -0.31, -0.13]}, "conductivity_mass_in_electron_masses": {"300 K": [8.9, 8.9, 8.9, 9.2], "600 K": [11, 11, 11, 12], "900 K": [13, 13, 13, 14]}, "seebeck_mass_in_electron_masses": {"300 K": [12, 12, 12, 11], "600 K": [8.6, 8.6, 8.6, 8.3], "900 K": [6.9, 6.9, 6.9, 6.7]}, "highest_power_factor_over_relaxation_time_1e10_W_per_m_K2_s": {"300 K": 14, "600 K": 17, "900 K": 17}, "doping_at_that_power_factor_per_cm3": {"300 K": 1e+21, "600 K": 1e+21, "900 K": 1e+21}, "seebeck_coefficient_at_that_power_factor_microvolt_per_K": {"300 K": 218, "600 K": 265, "900 K": 289}, "gap_of_these_bands_eV": 4.71}, "structure": {"cell": {"a": 5.458, "b": 12.305, "c": 5.783}, "sites": [["Cs", "4d", 0.0859, 0.0977, 0.25], ["V", "4d", 0.4494, 0.8279, 0.25], ["O", "4c", 0.4588, 0.25, 0], ["O", "4d", 0.1514, 0.8471, 0.25], ["O", "4d", 0.4102, 0.4451, 0.25]], "relaxed_in": "r²SCAN", "starting_structure": "a measured one from the Crystallography Open Database"}, "ground_state": {"method": "r²SCAN", "program": "dft", "energy_above_hull_meV_per_atom": 0, "magnetic_order": "none"}, "notes_on_the_results": {"notes": ["The holes are so heavy that they may hop rather than move in bands, which the calculation assumes.", "HSE06's levels were calculated at every k-point. A rough fit to them, from r²SCAN's bands, served only to choose the first of those k-points.", "The bands have a gap of 4.71 eV, against a gap of 3.49 eV in r²SCAN with spin–orbit coupling.", "The sums count the calculated bands' states within 1.2 eV of the band edges, with BoltzTraP2's limit on the Fermi function's argument (fd._FD_XMAX) set to 60. For the second set, our script finds the mean squared velocity at each energy in bins of 0.005 meV, on up to eight randomly shifted k-meshes.", "BoltzTraP2 interpolated the bands from 405 k-points that symmetry leaves distinct, and misses further points near the edges by about 1 meV. The crystal's lattice planes lie up to 12.3 Å apart, so each k-point near a band edge was put on a line of 16 across the zone, at right angles to those planes. As a check, the sums were repeated with lines of half as many, and with a Fourier series that is smoother from one line to the next, each time with other random shifts. That changes the given tables of Seebeck coefficients and conductivities by 3% or less, with a coefficient's size taken as at least 86 μV/K and at most 500. Any that it changes by over 5%, or doesn't give, is null, as is an axis's coefficient wherever its conductivity is. So is any mass or power factor that rests on one, or itself changes by over 10%, or whose best doping isn't settled.", "The highest power factor is sought among the dopings of 10¹⁷ to 10²¹ per cm³ that give the coefficient the carriers' own sign, and leave the Fermi level within 0.5 eV of the gap. At 300, 600 and 900 K it is still rising at one of those limits.", "The remaining notes are on the crystal's structure and ground state.", "Learned potentials relaxed some other structures of this formula and put them higher, and DFT didn't calculate them, so one may still be lower."]}, "run_times": {"this_property": ["r²SCAN+SOC single point with band energies, 5 runs (20 atoms, 24 k-points): from 12 s (bands at 6 k-points) to 44 s (bands at 50 k-points) on 16 vCPUs (AMD EPYC), summing to 2.4 min.", "Gaussian-process model of a hybrid's correction to the bands, 3 runs: 1 to 2 s each on 4 vCPUs (AMD EPYC), summing to 4 s.", "HSE06+SOC single point with band energies, 3 runs (20 atoms, 12 k-points, light settings): from 50 s to 75 s (both of those: bands at 9 k-points) on 32 vCPUs (AMD EPYC), summing to 3.3 min.", "HSE06+SOC single point with band energies, 7 runs (20 atoms, 12 k-points, light settings): from 6.8 min to 32 min (both of those: bands at 62 k-points) on 32 vCPUs (Intel Xeon), summing to 1.8 h.", "BoltzTraP2, band interpolation and Boltzmann transport, 3 runs (20 atoms, 20 bands): from 31 s (225 irreducible k-points) to 36 s (405 irreducible k-points) on 4 vCPUs (AMD EPYC), summing to 1.7 min.", "Together these used 59 vCPU-hours."]}}